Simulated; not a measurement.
{"formula": "ZrC", "space_group": "Fm-3m", "property": "relaxed structure and ground state", "method": {"name": "r²SCAN", "program": "dft", "in_general": "The crystal is relaxed with density functional theory in a plane-wave PAW code, using r²SCAN, a meta-GGA functional, with spin. DFT starts from a learned potential's guess (PET-MAD or PET-OMat) where that lies near the starting structure, and from the starting structure too where the guess goes far. A few collinear magnetic orders are tried wherever a moment survives, and the relaxation keeps the starting symmetry unless such an order lowers it. All this is at 0 K, for perfectly ordered crystals, without zero-point energy, spin–orbit coupling, a Hubbard U or long-range dispersion forces."}, "values": {"volume_Å3_per_atom": 13.07, "density_g_per_cm3": 6.56, "formation_energy_eV_per_atom": -1.003, "cohesive_energy_eV_per_atom": 7.65, "band_gap_eV": 0.0, "magnetic_order": "none"}, "structure": {"cell": {"a": 4.711}, "sites": [["Zr", "4a", 0, 0, 0], ["C", "4b", 0.5, 0.5, 0.5]], "relaxed_in": "r²SCAN", "starting_structure": "a measured one from the Crystallography Open Database", "before_relaxation": {"space_group": "Fm-3m", "cell": {"a": 4.7}, "sites": [["Zr", "4a", 0, 0, 0], ["C", "4b", 0.5, 0.5, 0.5]]}}, "measured": ["Measured at 298 K: a = 4.700 Å (Journal of Solid State Chemistry, 2012; COD 1562921). The relaxed volume is 0.7% larger."], "notes_on_the_results": {"notes": ["Relaxed ZrC: space group Fm-3m, 2 atoms in the primitive cell, 13.07 Å³ per atom, 6.56 g/cm³", "Neighbours: Zr has 6 C at 2.36 Å and 12 Zr at 3.33 Å [ZrC₆ octahedron]. C has 6 Zr at 2.36 Å.", "Formation energy: −1.003 eV per atom, from ω-Zr (space group P6/mmm, lower in r²SCAN than its usual form) and graphite (space group P6_3/mmc).", "Cohesive energy: 7.65 eV per atom, from free atoms. The elements' own are Zr 5.69, C 7.61. The calculated values leave out spin–orbit coupling.", "Magnetism: no moments. No lower state came from starting with parallel spins.", "Band gap (r²SCAN): none, so it is a metal. Its electrons could fill whole bands, but these overlap the next by at least 1.32 eV. The density of states at the Fermi level, averaged over about 0.1 eV, is 0.13 per eV per atom."]}, "run_times": {"this_calculation": ["r²SCAN single point, 4 runs (2 atoms): from 1 s (2,000 k-points, light settings) to 3 s (2,000 k-points, spin-polarised, light settings) on 4 vCPUs (Intel Xeon), summing to 8 s.", "r²SCAN relaxation, 2 runs (2 atoms, 4 steps): 6 s (15×15×15 k-mesh) and 6 s (20×20×20 k-mesh) on 4 vCPUs (Intel Xeon).", "r²SCAN single point with band energies (2 atoms, 12×12×12 k-mesh, bands at 256 k-points): 2 s on 4 vCPUs (Intel Xeon).", "Together these used 88 vCPU-seconds."]}}